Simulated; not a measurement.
{"formula": "PrP", "space_group": "Fm-3m", "property": "Seebeck coefficient against doping and temperature", "of": {"carriers": "holes"}, "method": {"name": "Boltzmann equation at a constant relaxation time, on r²SCAN's bands with spin–orbit coupling and without rVV10", "program": "VASP 6.6.1 and BoltzTraP2 26.3.1", "known_error": "In our tests on six undoped semimetals at 300 K, it had the wrong sign in four, and missed the measured coefficients by 9 to 177 μV/K. In later tests with our DFT code on ScAs and WSi₂, whose bands overlap by over 1 eV, it had the right signs, and missed their small coefficients by up to 7 μV/K. Our only test on a doped crystal whose bands overlap by over 0.1 eV in r²SCAN was Cu₃SbSe₄, which is really a semiconductor, and there it missed measured coefficients by up to 340 μV/K."}, "notes": ["The bands are VASP's, with its own PAW files, since our DFT code can't give spin–orbit coupling with the PAW files that we made to hold 4f in the core. So their gap without the coupling can differ from the ground state's.", "BoltzTraP2 interpolated the bands from 478 k-points that symmetry leaves distinct, and misses further points near the edges by about 1 meV.", "Each mass is that of one parabolic band with as many holes and the same conductivity or Seebeck coefficient. Those are of the holes alone, and count the undoped crystal's own among them.", "While one sign of carrier conducts, the coefficient depends on how the relaxation time changes with energy, and not on its length. The second set of values has scattering in proportion to the density of states, which in doped crystals missed measurements by more, nearly always falling short, and sometimes had the wrong sign. Among undoped semimetals it had the measured sign in CoSi, NbP, NbAs, TaAs and ScAs, but on r²SCAN's bands not in Fe₂VAl.", "Doping only moves the Fermi level in the static crystal's bands, which is crude at 10²¹ per cm³. Phonon drag and polarons are left out, and whether the crystal can be so doped or so heated isn't calculated.", "The remaining notes are on the crystal's structure and ground state.", "Pr is calculated as trivalent, with its 4f electrons held in the core, so their moment and levels are left out. Its PAW file is pslibrary's, regenerated with an added f projector that was set by agreement with VASP."], "caution": "Some of these results are doubtful; see the notes after them.", "values": {"net_doping_per_cm3": [1e+18, 1e+19, 1e+20, 1e+21], "seebeck_coefficient_microvolt_per_K": {"300 K": [-4, -4, -1, 25], "600 K": [-8, -7, -1, 50], "900 K": [-9, -8, 1, 70]}, "seebeck_coefficient_with_scattering_by_density_of_states_microvolt_per_K": {"300 K": [-6, -6, -4, -5], "600 K": [-13, -12, -10, -7], "900 K": [-19, -19, -17, -9]}, "conductivity_over_relaxation_time_1e18_per_ohm_m_s": {"300 K": [53, 53, 53, 79], "600 K": [56, 56, 55, 82], "900 K": [60, 60, 60, 86]}, "undoped_seebeck_coefficient_microvolt_per_K": {"300 K": -4, "600 K": -8, "900 K": -9}, "undoped_seebeck_coefficient_with_scattering_by_density_of_states_microvolt_per_K": {"300 K": -6, "600 K": -13, "900 K": -19}, "undoped_conductivity_over_relaxation_time_1e18_per_ohm_m_s": {"300 K": 53, "600 K": 56, "900 K": 60}, "undoped_carriers_of_each_sign_per_cm3": {"300 K": 2e+20, "600 K": 2.2e+20, "900 K": 2.6e+20}, "fermi_level_below_the_valence_band_top_eV": {"300 K": [0.27, 0.27, 0.3, 0.56], "600 K": [0.27, 0.27, 0.3, 0.55], "900 K": [0.27, 0.27, 0.3, 0.53]}, "conductivity_mass_in_electron_masses": {"300 K": [0.29, 0.29, 0.29, 0.36], "600 K": [0.3, 0.3, 0.3, 0.36], "900 K": [0.31, 0.31, 0.32, 0.37]}, "seebeck_mass_in_electron_masses": {"300 K": [0.58, 0.58, 0.61, 0.96], "600 K": [0.6, 0.61, 0.63, 1.1], "900 K": [0.68, 0.68, 0.71, 1.1]}, "highest_power_factor_over_relaxation_time_1e10_W_per_m_K2_s": {"300 K": 5.1, "600 K": 20, "900 K": 41}, "doping_at_that_power_factor_per_cm3": {"300 K": 1e+21, "600 K": 1e+21, "900 K": 1e+21}, "seebeck_coefficient_at_that_power_factor_microvolt_per_K": {"300 K": 25, "600 K": 50, "900 K": 70}, "overlap_of_these_bands_eV": 0.56}, "structure": {"cell": {"a": 5.943}, "sites": [["Pr", "4a", 0, 0, 0], ["P", "4b", 0.5, 0.5, 0.5]], "relaxed_in": "r²SCAN+rVV10", "starting_structure": "a measured one from the Crystallography Open Database"}, "ground_state": {"method": "r²SCAN+rVV10", "program": "our DFT code", "energy_above_hull_meV_per_atom": 0, "magnetic_order_without_4f_moments": "none"}, "notes_on_the_results": {"notes": ["The undoped crystal's own electrons and holes change the coefficient by 10 μV/K or more up to 10²⁰ per cm³ at 300 K, up to 10²¹ at 600 K and up to 10²¹ at 900 K, and the second set's often at heavier doping and lower temperature too. Those values, of which some even have their sign reversed, hang on the overlap, and on giving electrons and holes the same relaxation time. r²SCAN can close a real gap. In our DFT code and without spin–orbit coupling, HSE06 gives these bands no gap.", "The bands have an overlap of 0.56 eV, against an overlap of 0.54 eV without spin–orbit coupling. A narrow gap or an overlap can change much with the method, and these results with it. The 4f electrons of Pr are held in the core. That leaves out their moments, which would scatter the carriers, and their levels, which may lie in the gap and trap them.", "Within 0.3 eV of their top, the valence bands have maxima at Γ (one valley, shared by 2 bands) and at Γ (one valley, 0.15 eV lower).", "If the real crystal has a gap, even HSE06 may leave it too narrow or closed, since the structure was relaxed without one, which can move the bonds that set it.", "The undoped values hang on the overlap, and the coefficient above all on the assumption that electrons and holes have the same relaxation time.", "The highest power factor is sought among the dopings of 10¹⁷ to 10²¹ per cm³ that give the coefficient the carriers' own sign, and leave the Fermi level within 0.5 eV of the overlap. At 300, 600 and 900 K it is still rising at one of those limits. At 300, 600 and 900 K its coefficient is under 100 μV/K in size, so the carriers' own conduction of heat would leave a poor thermoelectric."]}, "run_times": {"this_property": ["VASP, r²SCAN single point, 2 runs (2 atoms): 10 s (5×5×5 k-mesh, light settings) and 22 s (13×13×13 k-mesh) on 4 vCPUs.", "VASP, r²SCAN single point with band energies (2 atoms, 1,024 k-points, bands at 261 k-points): 52 s on 4 vCPUs (Intel Xeon).", "VASP, r²SCAN+SOC single point with band energies, 4 runs (2 atoms, 1,024 k-points): from 1.9 min (bands at 35 k-points) to 9.5 min (bands at 242 k-points) on 4 vCPUs (AMD EPYC), summing to 21 min.", "BoltzTraP2, band interpolation and Boltzmann transport (2 atoms, 4 bands, 478 irreducible k-points): 33 s on 4 vCPUs (AMD EPYC).", "BoltzTraP2, band interpolation and search for valleys (2 atoms, 4 bands, 478 irreducible k-points): 31 s on 4 vCPUs (AMD EPYC).", "Together these used 95 vCPU-minutes."]}}